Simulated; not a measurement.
{"series": "A molecule breaks one of a surface atom's bonds (the proton's relay: none; the surface: amorphous SiO₂ with 4.1 OH per nm²; the site: 1; the bond: to *O (a back bond); the atom's end groups: Cl₂; the atom's bonds to the solid: 2; the earlier steps: 1 × HCl)", "what_changes": "the etchant", "about": "These values are gathered from the members' own records, and the series may have further members that aren't given here. A pair of members is compared in the methods that have both. The methods disagree on it if two put it in opposite orders, each by more than any stated margin, and it's otherwise too close to tell if one is within that margin. Signs are counted likewise. A percentage is null where the mean size is within the margin. Agreement between methods doesn't show that they're right.", "quantities": [{"quantity": "the barrier from the lowest earlier minimum on the surface to the saddle, in eV", "methods_and_checks": ["Plane-wave PAW DFT on slabs in VASP 6.6.1, with no zero-point terms. A learned potential proposed the structures, r²SCAN+rVV10 converged them, and any other method is a single point on those. Where 17 saddles from the same search were set against experiments, mostly for small molecules on silicon and metals, r²SCAN+rVV10's energy from the gas was off by 0.38 eV on average (70% of their mean size), and too low in 16. Against seven measured activation energies of eliminations from silanes, halodisilanes and germanes in the gas, r²SCAN+rVV10 with zero-point terms was off by 0.18 eV on average (8%), and missed our mark on the changes between like reactions (0.28 eV off, or about 100% of their mean size). On those molecules ωB97M-V (7%) and CCSD(T) (5%) met our marks. The highest step of one atom's removal didn't predict the measured activation energies of eight whole etches of Si and SiO₂, and missed our mark. Three of those, all by halogens or their atoms, had a stage for which no path to a stable product was found, and the other five were off by 0.8 eV on average (about 80%). These checks, and any counts of repeated searches, are from calculations in our DFT code, another code. The quickest 26 of 28 steps that were searched afresh in both codes had the same sort of outcome, though in one a search found only a part of the path. Their r²SCAN+rVV10 barriers and other energies differed by a mean 0.018 eV (under 2%), and by at most 0.05 eV but for two reaction energies (0.13 and 0.28 eV), whose searches probably found different products. The other 2 weren't compared. RPBE has no dispersion term, so can put a state that dispersion binds, as it does a large adsorbed molecule, far too high. The methods' agreement is therefore also counted without it. A value “on a cluster” is a hybrid's on the slab, corrected to the named method on a cluster that is cut from it, and so isn't independent of that hybrid's."], "members": [{"member": "Cl₂", "note": "Its value was withheld."}, {"member": "HCl", "note": "Its own record lists a doubt.", "r²SCAN+rVV10": 1.39, "CCSD(T) on a cluster": 1.69, "HSE06-D3(BJ)": 1.48, "rev-vdW-DF2": 1.3, "RPBE": 1.5, "ωB97M-V on a cluster": 1.58}, {"member": "HF", "note": "Its own record lists a doubt.", "r²SCAN+rVV10": 1.43, "CCSD(T) on a cluster": 1.66, "HSE06-D3(BJ)": 1.52, "rev-vdW-DF2": 1.34, "RPBE": 1.52, "ωB97M-V on a cluster": 1.53}], "agreement": {"margin": 0.03, "all methods but CCSD(T) on a cluster and RPBE and ωB97M-V on a cluster": {"on_each_member's_sign": {"agree": 2, "disagree": 0}, "on_each_pair's_order": {"agree": 1, "disagree": 0}}, "all methods": {"on_each_member's_sign": {"agree": 2, "disagree": 0}, "on_each_pair's_order": {"agree": 0, "disagree": 1}}, "HSE06-D3(BJ) against r²SCAN+rVV10": {"on_each_member's_sign": {"agree": 2, "disagree": 0}, "on_each_pair's_order": {"agree": 1, "disagree": 0}, "mean_difference": 0.09, "mean_absolute_difference_as_percent_of_the_mean_size": 6.4, "mean_absolute_difference_in_changes_between_members_as_percent_of_their_mean_size": 0.0}, "rev-vdW-DF2 against r²SCAN+rVV10": {"on_each_member's_sign": {"agree": 2, "disagree": 0}, "on_each_pair's_order": {"agree": 1, "disagree": 0}, "mean_difference": -0.09, "mean_absolute_difference_as_percent_of_the_mean_size": 6.4, "mean_absolute_difference_in_changes_between_members_as_percent_of_their_mean_size": 0.0}, "CCSD(T) on a cluster against r²SCAN+rVV10": {"on_each_member's_sign": {"agree": 2, "disagree": 0}, "on_each_pair's_order": {"agree": 0, "disagree": 0, "too_close_to_tell": 1}, "mean_difference": 0.265, "mean_absolute_difference_as_percent_of_the_mean_size": 18.8, "mean_absolute_difference_in_changes_between_members_as_percent_of_their_mean_size": 175.0}, "RPBE against r²SCAN+rVV10": {"on_each_member's_sign": {"agree": 2, "disagree": 0}, "on_each_pair's_order": {"agree": 0, "disagree": 0, "too_close_to_tell": 1}, "mean_difference": 0.1, "mean_absolute_difference_as_percent_of_the_mean_size": 7.1, "mean_absolute_difference_in_changes_between_members_as_percent_of_their_mean_size": 50.0}, "ωB97M-V on a cluster against r²SCAN+rVV10": {"on_each_member's_sign": {"agree": 2, "disagree": 0}, "on_each_pair's_order": {"agree": 0, "disagree": 1}, "mean_difference": 0.145, "mean_absolute_difference_as_percent_of_the_mean_size": 10.3, "mean_absolute_difference_in_changes_between_members_as_percent_of_their_mean_size": 225.0}}}, {"quantity": "the largest rise on the whole way from the reactants to the products, any desorption included, in eV", "methods_and_checks": ["Plane-wave PAW DFT on slabs in VASP 6.6.1, with no zero-point terms. A learned potential proposed the structures, r²SCAN+rVV10 converged them, and any other method is a single point on those. Where 17 saddles from the same search were set against experiments, mostly for small molecules on silicon and metals, r²SCAN+rVV10's energy from the gas was off by 0.38 eV on average (70% of their mean size), and too low in 16. Against seven measured activation energies of eliminations from silanes, halodisilanes and germanes in the gas, r²SCAN+rVV10 with zero-point terms was off by 0.18 eV on average (8%), and missed our mark on the changes between like reactions (0.28 eV off, or about 100% of their mean size). On those molecules ωB97M-V (7%) and CCSD(T) (5%) met our marks. The highest step of one atom's removal didn't predict the measured activation energies of eight whole etches of Si and SiO₂, and missed our mark. Three of those, all by halogens or their atoms, had a stage for which no path to a stable product was found, and the other five were off by 0.8 eV on average (about 80%). These checks, and any counts of repeated searches, are from calculations in our DFT code, another code. The quickest 26 of 28 steps that were searched afresh in both codes had the same sort of outcome, though in one a search found only a part of the path. Their r²SCAN+rVV10 barriers and other energies differed by a mean 0.018 eV (under 2%), and by at most 0.05 eV but for two reaction energies (0.13 and 0.28 eV), whose searches probably found different products. The other 2 weren't compared. RPBE has no dispersion term, so can put a state that dispersion binds, as it does a large adsorbed molecule, far too high. The methods' agreement is therefore also counted without it. A value “on a cluster” is a hybrid's on the slab, corrected to the named method on a cluster that is cut from it, and so isn't independent of that hybrid's."], "members": [{"member": "Cl₂", "note": "Its value was withheld."}, {"member": "HCl", "note": "Its own record lists a doubt.", "r²SCAN+rVV10": 1.39, "CCSD(T) on a cluster": 1.69, "HSE06-D3(BJ)": 1.48, "rev-vdW-DF2": 1.3, "RPBE": 1.5, "ωB97M-V on a cluster": 1.58}, {"member": "HF", "note": "Its own record lists a doubt.", "r²SCAN+rVV10": 1.43, "CCSD(T) on a cluster": 1.66, "HSE06-D3(BJ)": 1.52, "rev-vdW-DF2": 1.34, "RPBE": 1.52, "ωB97M-V on a cluster": 1.53}], "agreement": {"margin": 0.03, "all methods but CCSD(T) on a cluster and RPBE and ωB97M-V on a cluster": {"on_each_member's_sign": {"agree": 2, "disagree": 0}, "on_each_pair's_order": {"agree": 1, "disagree": 0}}, "all methods": {"on_each_member's_sign": {"agree": 2, "disagree": 0}, "on_each_pair's_order": {"agree": 0, "disagree": 1}}, "HSE06-D3(BJ) against r²SCAN+rVV10": {"on_each_member's_sign": {"agree": 2, "disagree": 0}, "on_each_pair's_order": {"agree": 1, "disagree": 0}, "mean_difference": 0.09, "mean_absolute_difference_as_percent_of_the_mean_size": 6.4, "mean_absolute_difference_in_changes_between_members_as_percent_of_their_mean_size": 0.0}, "rev-vdW-DF2 against r²SCAN+rVV10": {"on_each_member's_sign": {"agree": 2, "disagree": 0}, "on_each_pair's_order": {"agree": 1, "disagree": 0}, "mean_difference": -0.09, "mean_absolute_difference_as_percent_of_the_mean_size": 6.4, "mean_absolute_difference_in_changes_between_members_as_percent_of_their_mean_size": 0.0}, "CCSD(T) on a cluster against r²SCAN+rVV10": {"on_each_member's_sign": {"agree": 2, "disagree": 0}, "on_each_pair's_order": {"agree": 0, "disagree": 0, "too_close_to_tell": 1}, "mean_difference": 0.265, "mean_absolute_difference_as_percent_of_the_mean_size": 18.8, "mean_absolute_difference_in_changes_between_members_as_percent_of_their_mean_size": 175.0}, "RPBE against r²SCAN+rVV10": {"on_each_member's_sign": {"agree": 2, "disagree": 0}, "on_each_pair's_order": {"agree": 0, "disagree": 0, "too_close_to_tell": 1}, "mean_difference": 0.1, "mean_absolute_difference_as_percent_of_the_mean_size": 7.1, "mean_absolute_difference_in_changes_between_members_as_percent_of_their_mean_size": 50.0}, "ωB97M-V on a cluster against r²SCAN+rVV10": {"on_each_member's_sign": {"agree": 2, "disagree": 0}, "on_each_pair's_order": {"agree": 0, "disagree": 1}, "mean_difference": 0.145, "mean_absolute_difference_as_percent_of_the_mean_size": 10.3, "mean_absolute_difference_in_changes_between_members_as_percent_of_their_mean_size": 225.0}}}, {"quantity": "the saddle's energy from the gas, in eV", "methods_and_checks": ["Plane-wave PAW DFT on slabs in VASP 6.6.1, with no zero-point terms. A learned potential proposed the structures, r²SCAN+rVV10 converged them, and any other method is a single point on those. Where 17 saddles from the same search were set against experiments, mostly for small molecules on silicon and metals, r²SCAN+rVV10's energy from the gas was off by 0.38 eV on average (70% of their mean size), and too low in 16. Against seven measured activation energies of eliminations from silanes, halodisilanes and germanes in the gas, r²SCAN+rVV10 with zero-point terms was off by 0.18 eV on average (8%), and missed our mark on the changes between like reactions (0.28 eV off, or about 100% of their mean size). On those molecules ωB97M-V (7%) and CCSD(T) (5%) met our marks. The highest step of one atom's removal didn't predict the measured activation energies of eight whole etches of Si and SiO₂, and missed our mark. Three of those, all by halogens or their atoms, had a stage for which no path to a stable product was found, and the other five were off by 0.8 eV on average (about 80%). These checks, and any counts of repeated searches, are from calculations in our DFT code, another code. The quickest 26 of 28 steps that were searched afresh in both codes had the same sort of outcome, though in one a search found only a part of the path. Their r²SCAN+rVV10 barriers and other energies differed by a mean 0.018 eV (under 2%), and by at most 0.05 eV but for two reaction energies (0.13 and 0.28 eV), whose searches probably found different products. The other 2 weren't compared. RPBE has no dispersion term, so can put a state that dispersion binds, as it does a large adsorbed molecule, far too high. The methods' agreement is therefore also counted without it. A value “on a cluster” is a hybrid's on the slab, corrected to the named method on a cluster that is cut from it, and so isn't independent of that hybrid's."], "members": [{"member": "Cl₂", "note": "Its value was withheld."}, {"member": "HCl", "note": "Its own record lists a doubt.", "r²SCAN+rVV10": 0.99, "CCSD(T) on a cluster": 1.28, "HSE06-D3(BJ)": 1.05, "rev-vdW-DF2": 0.91, "RPBE": 1.49, "ωB97M-V on a cluster": 1.15}, {"member": "HF", "note": "Its own record lists a doubt.", "r²SCAN+rVV10": 0.73, "CCSD(T) on a cluster": 1.04, "HSE06-D3(BJ)": 0.9, "rev-vdW-DF2": 0.7, "RPBE": 1.23, "ωB97M-V on a cluster": 0.9}], "agreement": {"margin": 0.03, "all methods but CCSD(T) on a cluster and RPBE and ωB97M-V on a cluster": {"on_each_member's_sign": {"agree": 2, "disagree": 0}, "on_each_pair's_order": {"agree": 1, "disagree": 0}}, "all methods": {"on_each_member's_sign": {"agree": 2, "disagree": 0}, "on_each_pair's_order": {"agree": 1, "disagree": 0}}, "HSE06-D3(BJ) against r²SCAN+rVV10": {"on_each_member's_sign": {"agree": 2, "disagree": 0}, "on_each_pair's_order": {"agree": 1, "disagree": 0}, "mean_difference": 0.115, "mean_absolute_difference_as_percent_of_the_mean_size": 13.4, "mean_absolute_difference_in_changes_between_members_as_percent_of_their_mean_size": 42.3}, "rev-vdW-DF2 against r²SCAN+rVV10": {"on_each_member's_sign": {"agree": 2, "disagree": 0}, "on_each_pair's_order": {"agree": 1, "disagree": 0}, "mean_difference": -0.055, "mean_absolute_difference_as_percent_of_the_mean_size": 6.4, "mean_absolute_difference_in_changes_between_members_as_percent_of_their_mean_size": 19.2}, "CCSD(T) on a cluster against r²SCAN+rVV10": {"on_each_member's_sign": {"agree": 2, "disagree": 0}, "on_each_pair's_order": {"agree": 1, "disagree": 0}, "mean_difference": 0.3, "mean_absolute_difference_as_percent_of_the_mean_size": 34.9, "mean_absolute_difference_in_changes_between_members_as_percent_of_their_mean_size": 7.7}, "RPBE against r²SCAN+rVV10": {"on_each_member's_sign": {"agree": 2, "disagree": 0}, "on_each_pair's_order": {"agree": 1, "disagree": 0}, "mean_difference": 0.5, "mean_absolute_difference_as_percent_of_the_mean_size": 58.1, "mean_absolute_difference_in_changes_between_members_as_percent_of_their_mean_size": 0.0}, "ωB97M-V on a cluster against r²SCAN+rVV10": {"on_each_member's_sign": {"agree": 2, "disagree": 0}, "on_each_pair's_order": {"agree": 1, "disagree": 0}, "mean_difference": 0.165, "mean_absolute_difference_as_percent_of_the_mean_size": 19.2, "mean_absolute_difference_in_changes_between_members_as_percent_of_their_mean_size": 3.8}}}, {"quantity": "the adsorption energy, in eV", "methods_and_checks": ["Plane-wave PAW DFT on slabs in VASP 6.6.1, with no zero-point terms. A learned potential proposed the structures, r²SCAN+rVV10 converged them, and any other method is a single point on those. Where 17 saddles from the same search were set against experiments, mostly for small molecules on silicon and metals, r²SCAN+rVV10's energy from the gas was off by 0.38 eV on average (70% of their mean size), and too low in 16. Against seven measured activation energies of eliminations from silanes, halodisilanes and germanes in the gas, r²SCAN+rVV10 with zero-point terms was off by 0.18 eV on average (8%), and missed our mark on the changes between like reactions (0.28 eV off, or about 100% of their mean size). On those molecules ωB97M-V (7%) and CCSD(T) (5%) met our marks. The highest step of one atom's removal didn't predict the measured activation energies of eight whole etches of Si and SiO₂, and missed our mark. Three of those, all by halogens or their atoms, had a stage for which no path to a stable product was found, and the other five were off by 0.8 eV on average (about 80%). These checks, and any counts of repeated searches, are from calculations in our DFT code, another code. The quickest 26 of 28 steps that were searched afresh in both codes had the same sort of outcome, though in one a search found only a part of the path. Their r²SCAN+rVV10 barriers and other energies differed by a mean 0.018 eV (under 2%), and by at most 0.05 eV but for two reaction energies (0.13 and 0.28 eV), whose searches probably found different products. The other 2 weren't compared. RPBE has no dispersion term, so can put a state that dispersion binds, as it does a large adsorbed molecule, far too high. The methods' agreement is therefore also counted without it. A value “on a cluster” is a hybrid's on the slab, corrected to the named method on a cluster that is cut from it, and so isn't independent of that hybrid's."], "members": [{"member": "Cl₂", "note": "Its own record lists a doubt.", "r²SCAN+rVV10": -0.47, "CCSD(T) on a cluster": -0.45, "HSE06-D3(BJ)": -0.47, "rev-vdW-DF2": -0.46, "RPBE": 0.12, "ωB97M-V on a cluster": -0.46}, {"member": "HCl", "note": "Its own record lists a doubt.", "r²SCAN+rVV10": -0.4, "CCSD(T) on a cluster": -0.41, "HSE06-D3(BJ)": -0.44, "rev-vdW-DF2": -0.4, "RPBE": -0.01, "ωB97M-V on a cluster": -0.43}, {"member": "HF", "note": "Its own record lists a doubt.", "r²SCAN+rVV10": -0.7, "CCSD(T) on a cluster": -0.62, "HSE06-D3(BJ)": -0.63, "rev-vdW-DF2": -0.64, "RPBE": -0.3, "ωB97M-V on a cluster": -0.63}], "agreement": {"margin": 0.03, "all methods but CCSD(T) on a cluster and RPBE and ωB97M-V on a cluster": {"on_each_member's_sign": {"agree": 3, "disagree": 0}, "on_each_pair's_order": {"agree": 2, "disagree": 0, "too_close_to_tell": 1}}, "all methods": {"on_each_member's_sign": {"agree": 1, "disagree": 1, "too_close_to_tell": 1}, "on_each_pair's_order": {"agree": 2, "disagree": 1}}, "HSE06-D3(BJ) against r²SCAN+rVV10": {"on_each_member's_sign": {"agree": 3, "disagree": 0}, "on_each_pair's_order": {"agree": 2, "disagree": 0, "too_close_to_tell": 1}, "mean_difference": 0.01, "mean_absolute_difference_as_percent_of_the_mean_size": 7.0, "mean_absolute_difference_in_changes_between_members_as_percent_of_their_mean_size": 36.7}, "rev-vdW-DF2 against r²SCAN+rVV10": {"on_each_member's_sign": {"agree": 3, "disagree": 0}, "on_each_pair's_order": {"agree": 3, "disagree": 0}, "mean_difference": 0.0233, "mean_absolute_difference_as_percent_of_the_mean_size": 4.5, "mean_absolute_difference_in_changes_between_members_as_percent_of_their_mean_size": 20.0}, "CCSD(T) on a cluster against r²SCAN+rVV10": {"on_each_member's_sign": {"agree": 3, "disagree": 0}, "on_each_pair's_order": {"agree": 3, "disagree": 0}, "mean_difference": 0.03, "mean_absolute_difference_as_percent_of_the_mean_size": 7.0, "mean_absolute_difference_in_changes_between_members_as_percent_of_their_mean_size": 30.0}, "RPBE against r²SCAN+rVV10": {"on_each_member's_sign": {"agree": 1, "disagree": 1, "too_close_to_tell": 1}, "on_each_pair's_order": {"agree": 2, "disagree": 1}, "mean_difference": 0.46, "mean_absolute_difference_as_percent_of_the_mean_size": 87.9, "mean_absolute_difference_in_changes_between_members_as_percent_of_their_mean_size": 66.7}, "ωB97M-V on a cluster against r²SCAN+rVV10": {"on_each_member's_sign": {"agree": 3, "disagree": 0}, "on_each_pair's_order": {"agree": 2, "disagree": 0, "too_close_to_tell": 1}, "mean_difference": 0.0167, "mean_absolute_difference_as_percent_of_the_mean_size": 7.0, "mean_absolute_difference_in_changes_between_members_as_percent_of_their_mean_size": 33.3}}}, {"quantity": "the reaction energy, in eV", "methods_and_checks": ["Plane-wave PAW DFT on slabs in VASP 6.6.1, with no zero-point terms. A learned potential proposed the structures, r²SCAN+rVV10 converged them, and any other method is a single point on those. Where 17 saddles from the same search were set against experiments, mostly for small molecules on silicon and metals, r²SCAN+rVV10's energy from the gas was off by 0.38 eV on average (70% of their mean size), and too low in 16. Against seven measured activation energies of eliminations from silanes, halodisilanes and germanes in the gas, r²SCAN+rVV10 with zero-point terms was off by 0.18 eV on average (8%), and missed our mark on the changes between like reactions (0.28 eV off, or about 100% of their mean size). On those molecules ωB97M-V (7%) and CCSD(T) (5%) met our marks. The highest step of one atom's removal didn't predict the measured activation energies of eight whole etches of Si and SiO₂, and missed our mark. Three of those, all by halogens or their atoms, had a stage for which no path to a stable product was found, and the other five were off by 0.8 eV on average (about 80%). These checks, and any counts of repeated searches, are from calculations in our DFT code, another code. The quickest 26 of 28 steps that were searched afresh in both codes had the same sort of outcome, though in one a search found only a part of the path. Their r²SCAN+rVV10 barriers and other energies differed by a mean 0.018 eV (under 2%), and by at most 0.05 eV but for two reaction energies (0.13 and 0.28 eV), whose searches probably found different products. The other 2 weren't compared. RPBE has no dispersion term, so can put a state that dispersion binds, as it does a large adsorbed molecule, far too high. The methods' agreement is therefore also counted without it. A value “on a cluster” is a hybrid's on the slab, corrected to the named method on a cluster that is cut from it, and so isn't independent of that hybrid's."], "members": [{"member": "Cl₂", "note": "Its own record lists a doubt.", "r²SCAN+rVV10": 0.94, "CCSD(T) on a cluster": 1.08, "HSE06-D3(BJ)": 0.99, "rev-vdW-DF2": 0.89, "RPBE": 1.29, "ωB97M-V on a cluster": 1.02}, {"member": "HCl", "note": "Its own record lists a doubt.", "r²SCAN+rVV10": -0.14, "CCSD(T) on a cluster": 0.0, "HSE06-D3(BJ)": -0.13, "rev-vdW-DF2": -0.18, "RPBE": -0.06, "ωB97M-V on a cluster": -0.07}, {"member": "HF", "note": "Its own record lists a doubt.", "r²SCAN+rVV10": -0.75, "CCSD(T) on a cluster": -0.6, "HSE06-D3(BJ)": -0.61, "rev-vdW-DF2": -0.69, "RPBE": -0.58, "ωB97M-V on a cluster": -0.65}], "agreement": {"margin": 0.03, "all methods but CCSD(T) on a cluster and RPBE and ωB97M-V on a cluster": {"on_each_member's_sign": {"agree": 3, "disagree": 0}, "on_each_pair's_order": {"agree": 3, "disagree": 0}}, "all methods": {"on_each_member's_sign": {"agree": 2, "disagree": 0, "too_close_to_tell": 1}, "on_each_pair's_order": {"agree": 3, "disagree": 0}}, "HSE06-D3(BJ) against r²SCAN+rVV10": {"on_each_member's_sign": {"agree": 3, "disagree": 0}, "on_each_pair's_order": {"agree": 3, "disagree": 0}, "mean_difference": 0.0667, "mean_absolute_difference_as_percent_of_the_mean_size": 10.9, "mean_absolute_difference_in_changes_between_members_as_percent_of_their_mean_size": 7.7}, "rev-vdW-DF2 against r²SCAN+rVV10": {"on_each_member's_sign": {"agree": 3, "disagree": 0}, "on_each_pair's_order": {"agree": 3, "disagree": 0}, "mean_difference": -0.01, "mean_absolute_difference_as_percent_of_the_mean_size": 8.2, "mean_absolute_difference_in_changes_between_members_as_percent_of_their_mean_size": 6.5}, "CCSD(T) on a cluster against r²SCAN+rVV10": {"on_each_member's_sign": {"agree": 2, "disagree": 0, "too_close_to_tell": 1}, "on_each_pair's_order": {"agree": 3, "disagree": 0}, "mean_difference": 0.143, "mean_absolute_difference_as_percent_of_the_mean_size": 23.5, "mean_absolute_difference_in_changes_between_members_as_percent_of_their_mean_size": 0.6}, "RPBE against r²SCAN+rVV10": {"on_each_member's_sign": {"agree": 3, "disagree": 0}, "on_each_pair's_order": {"agree": 3, "disagree": 0}, "mean_difference": 0.2, "mean_absolute_difference_as_percent_of_the_mean_size": 32.8, "mean_absolute_difference_in_changes_between_members_as_percent_of_their_mean_size": 16.0}, "ωB97M-V on a cluster against r²SCAN+rVV10": {"on_each_member's_sign": {"agree": 3, "disagree": 0}, "on_each_pair's_order": {"agree": 3, "disagree": 0}, "mean_difference": 0.0833, "mean_absolute_difference_as_percent_of_the_mean_size": 13.7, "mean_absolute_difference_in_changes_between_members_as_percent_of_their_mean_size": 1.8}}}]}